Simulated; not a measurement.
{"film": "Rh", "face": "Rh(211)", "precursor": "Rh(acac)(cod)", "co_reactants": ["NH3"], "abbreviations": {"Hacac": "acetylacetone (enol), C5H8O2", "acac": "acetylacetonate, C5H7O2", "cod": "1,5-cyclooctadiene, C8H12"}, "about": "A calculated cycle of thermal atomic layer deposition (ALD), in growth on one face of the film itself, so it says nothing of nucleation on another material. Its values are calculated, and use a measurement only where they say so. The precursor and the process may never have been tried, and volatility wasn't calculated. * marks an adsorbed species, (g) a gas and (s) a solid. Formulas show which atoms are joined, and no multiple bonds.", "caveat": "In rev-vdW-DF2's tests of this slab with Cl, CO and an adatom, a finer k-mesh than the energies' moved an energy of adsorption by up to 0.02 eV (1.3%), a wider cell (where the site was the same) by 0.006 eV (0.4%), and more held layers by 0.03 eV (1.7%), where the percentages are of those energies' mean size. The clean slab has no moment in rev-vdW-DF2, but r²SCAN+rVV10 has a magnetic state that is 2 meV an atom lower, which isn't used.", "series": ["Thermal ALD on Rh(211) with NH3, in which the metal's precursor changes", "Thermal ALD on Rh(211) from Rh(acac)(cod), in which the co-reactant changes", "Thermal ALD from Rh(acac)(cod) and NH3, in which the film or its face changes"], "conditions": "Rh(acac)(cod) at 10 Pa for 2 s, then NH3 at 100 Pa for 10 s, each followed by 5 s in vacuum.", "method": {"slab": "The slab was cut from the crystal at rev-vdW-DF2's lattice (a = 3.811 Å), and is 8.4 Å thick, with its lowest 50% of atoms held. It has (111) terraces three atoms wide, between (100) steps.", "dft": "Plane-wave PAW DFT in our DFT code. Each adsorbed fragment and each step was calculated alone on a slab about 11 to 14 Å wide. Learned potentials proposed poses and paths, and rev-vdW-DF2 gave the structures and the adsorbates' harmonic vibrations. r²SCAN+rVV10, optB88-vdW and RPBE are single points on those. optB88-vdW is close kin to rev-vdW-DF2, so their agreement shows little. RPBE has no dispersion, and can leave a molecule unbound on those structures, which acts as a false barrier to its landing, so its kinetics means little for bulky precursors.", "network": "The steps were listed by rule: the loss of each ligand, the scissions of small fragments, chosen transfers of H and of ligands, and the ways to volatile products. A step outside that list may be faster. A metal complex or silane that any of our cycles doses is taken only in the pose in which it lands, even where a step makes it on the face. Some have a form that is lower by 0.2 to about 2 eV, so such a step can be far too slow. A larger ligand breaks down only by the one or two routes that a rough search with the learned potential PET-MAD found easiest, and takes H in one order. That choice matters: for one Ru precursor, adding other cycles' carbon fragments cut the growth 7 to 600 times, and the precursor's own deposition thousands of times.", "rates": "Harmonic transition-state theory, on the adsorbates' own modes less a saddle's lowest, with those under 50 cm⁻¹ raised to that, and ideal gases with their full entropy. There's no tunnelling, and equivalent paths count once. Diffusion and a molecule's landing in its adsorbed state are assumed to have no barrier. An atom joins or leaves a solid, with no barrier, as a bare adatom. On a flat face a lone one usually lies well above the solid, so the last ligand may leave more easily at a real step or island. A metal atom can also do so with one of the face's O, as at a kink, and in a further run with one halogen. Either can give etching, which may or may not be real. Where DFT's layers of a compound film's own elements, or of Al or Zn, gather into islands, atoms also pass straight between those and the solids, which can speed etching as well as growth, though a step's values are a lone adatom's. Other atoms first have to leave theirs.", "simulation": "Our own mean-field rate equations, with 15 sites a nm² and nothing fitted to measurements, ran from the clean face for up to 100 cycles. Residues can go on building up for thousands, so even a growth that isn't marked as still changing may later fall, or stop. By-products never return, one with a metal, Si or B but no C or H leaves no faster than its vapour pressure in that functional allows (where it isn't also a reactant, and the calculated solids and 100 Pa of O2 can make it up; RPBE's is often many powers of ten above the others', and can give false etching), and the face keeps its structure. In a cycle, residues stay on top and block the face, and a solid that their chemical potentials favour is only noted. The precursor was also run by itself, on the steps that all its cycles on this face share, and once more with its metal's carbides, nitrides, oxides and phosphides free to grow and one atomic layer of the film within reach. Any carbon of its own can also become graphite, with no barrier, in a third such run, and in no other. In those three its own O, and its N except on a nitride, are crowded as its other fragments are. No other solid has a surface of its own, so the model can miss the growth of an oxide that ends a real window. The cycles ended sooner only where they repeated exactly, or were very slow to integrate. Any others are marked as still changing if their deposit varied by over 5% plus 0.005 atoms a nm² in the last 30, unless they swing. A swing's mean can depend on the time steps. Bare foreign adatoms that are under 1e-20 a site name no solid, unless the face also holds islands of them, or bare carbon chains.", "crowding": "A fragment's binding weakens as in DFT's layers of it, or of one with the same two or more atoms other than H, and steeply beyond the densest, which a small cell can make too sharp for a large ligand. Any other, and NH3, is raised by the layer's spreading pressure times its van der Waals footprint, and if it's volatile by at most its binding. Any attraction in DFT's layers is left out, unless single atoms gather into islands. A gas with a calculated vapour pressure counts as volatile above 1e-4 Pa, a sharp switch that can itself start or stop the growth. Only this cycle's own layers lend their curves, so another cycle on this face may crowd the same fragment differently. A molecule that may lie on top of the layer takes almost no room, so one that evaporates slowly can pile up past a layer. A metal complex's saddle is raised as its reactants are, and any other by the mean of its two sides. There are no hydrogen bonds between unlike species, so NH3 and H2O are hindered too much. In 5678 of our rev-vdW-DF2 calculations of a fragment or a saddle in a layer of another, made after this rule was chosen, the mean rise was 0.52 eV, and 0.80 eV by this rule, whose mean error was 0.50 eV (77% of the rises' mean size). 40% of those layers were of O, CO, Cl or F, and 75% on pure metals. A full layer can jam, since a step's products need their whole size in it, which can give a false lack of growth. Growth can be very sensitive to those sizes: making one residue 7% smaller cut one cycle's a hundredfold, and giving fragments that differ only in H their own sizes, in place of one, moved some onsets by over 200 K, in several functionals alike. The model also assumes that H crowds only H, that bare metal atoms crowd only each other, that a co-reactant's own O, N, halogen, Si, B, Al or Zn species crowd only each other (but for O beside a halide or oxide precursor), and that all the rest crowd each other. In DFT's layers those groups do crowd each other. The assumption stands in for a real layer's defects and for reactions on top of it, so the groups' amounts can add up to more than a real face holds. One further run has a single group. Where a layer was calculated in two cells, and its lone fragment binds more strongly in the wider one than in the narrower, that gain is left out, as is any smaller repulsion."}, "checks_against_measurements": ["This model missed our pass mark against published processes (70% of each outcome right, and temperatures within 50 K, better than guessing their median and 75% in order). So did an earlier version, whose cases guided its changes. It ran at its own doses, on flat faces, and is fitted to no case, but wasn't built blind to any. Growth counted, self-limited or not, at any temperature that the paper tried, unless one foreign solid stayed favoured. The figures are rev-vdW-DF2's. Its new cases are too few for a pass. Of 6 processes that grew the metal, it grew it in 3, but all of those are just old cases with one more dose. In 6 that grew an oxide or a nitride, it grew no metal, but nothing else either. For 7 precursors, its temperatures of decomposition were a mean 219 K from the published ones (42% of the absolute temperature; +162 K with its sign), or 120 K (23%; +40 K) if their carbon can become graphite, against 85 K for guessing their median. Many of the published ones are only upper bounds, and one is disputed. On the old cases, which are no test of the changes, it grew the metal in 19 of the 24 that did (RPBE in 4, and rev-vdW-DF2 in 2 if every adsorbate crowds every other), and wrongly in 3 of the 11 that didn't. It was off by 78 K (16%; +58 K) in 18 lowest reported temperatures of growth, against 47 K for guessing, and by 267 K (50%; +255 K) in 8 of decomposition, or 126 K (24%; +37 K) with graphite, against 86 K. Temperatures outside 50 to 650 °C count as those ends, and without graphite 9 of the 15 precursors didn't decompose below 650 °C. Most of the processes that grew the metal burn the ligands of Ru, Rh or Ir, and none confirms the model's growth from a chloride, or of a silicide or an aluminide.", "Against the tabulated enthalpies of 26 whole reactions of 12 precursors (halides, carbonyls and RuO₄), for each molecule of precursor, the mean absolute error was 1.57 eV (47% of the mean size) in rev-vdW-DF2, 1.59 (47%) in r²SCAN+rVV10, 1.94 (57%) in optB88-vdW and 1.76 (52%) in RPBE. Every one was too far uphill in every method, so the methods' spread doesn't show this error. VASP repeated three of them in all but RPBE, and was a further 0.05 to 0.36 eV uphill (2% to 13% of the error). In rev-vdW-DF2, 93 differences between them of over 0.3 eV (5.1 on average) were 15% off, and 95% had the right sign. So rev-vdW-DF2 missed our pass mark (0.5 eV and 15%). For 3 that burn two precursors' ligands, the mean absolute error was 5.53 eV (8.9% of the mean size) in rev-vdW-DF2, 4.46 (7.1%) in r²SCAN+rVV10, 5.67 (9.1%) in optB88-vdW and 4.88 (7.8%) in RPBE. So rev-vdW-DF2 missed our pass mark (the same).", "Against 15 barriers of small molecules on Ru, Rh, Ir and NiAl, derived from measurements (three are those of functionals that match molecular beams, one of them RPBE), the mean absolute error was 0.41 eV (46% of the mean size) in rev-vdW-DF2, 0.50 (55%) in r²SCAN+rVV10, 0.35 (39%) in optB88-vdW and 0.16 (18%) in RPBE. On average rev-vdW-DF2 put the 7 from the gas 0.56 eV (77%) too low, the 5 splittings on the surface 0.29 eV (31%) too low and the 3 recombinations 0.28 eV (22%) too high. In rev-vdW-DF2, 29 differences between them of over 0.2 eV (0.87 on average) were 58% off, and 86% had the right sign. So rev-vdW-DF2 missed our pass mark (0.2 eV and 25%, with differences under 50% off and 85% right in sign). RPBE met it. Trends between faces are barely tested. No measured case had a halogen, a precursor or a large ligand, or was on Mo or a silicide.", "Against 9 binding energies of H, O and small molecules on Ru, Rh and Ir, derived from measurements, the mean absolute error was 0.33 eV (29% of the mean size) in rev-vdW-DF2, 0.49 (43%) in r²SCAN+rVV10, 0.33 (29%) in optB88-vdW and 0.29 (25%) in RPBE. In rev-vdW-DF2, all of them were too strong. RPBE's error is mostly that of NH₃ and two alkanes, which it binds too weakly or not at all. In rev-vdW-DF2, 7 differences between them of over 0.2 eV (0.61 on average) were 25% off, and 100% had the right sign. So rev-vdW-DF2 missed our pass mark (0.2 eV and 25%, with differences under 50% off and 85% right in sign). Trends between faces are barely tested. No measured case had a halogen, a precursor or a large ligand, or was on Mo or a compound."], "this_network": {"fragments": 113, "steps": {"with a saddle": 156, "with no saddle on their lowest proposed path": 1, "with an estimated top": 1}, "layers": 18}, "how_steps_are_given": "Each functional's list is the reaction energy and the barrier (electronic, in eV), and log10 of the rate constant per second at 200, 300 and 400 °C. All are for the bare face, and count from reactants that lie apart, so crowding changes them. A rate is the constant times each reactant's coverage, and a landing's is for one site at its dose's pressure. The bonds and the prefactor are rev-vdW-DF2's, and the prefactor goes with the electronic barrier at 300 °C. The lists of fastest steps rank only scissions, chosen transfers and desorption, and not additions or most other reverse steps, which may be faster.", "cycle": {"simulation": "rev-vdW-DF2's at 375 °C", "outcome": "self-limited growth", "its last cycle's balance for each Rh atom, to two figures, without traces but with side reactions, which an endless supply of gas can make huge": "Rh(acac)(cod)(g) + 130000 NH3(g) → Rh(s) + 11 HCN(g) + 2 CO(g) + 200000 H2(g) + 66000 N2(g)", "route": "One closed route along that cycle's net flows, for one unit of Rh. Others run beside it, so its net reaction needn't be the balance.", "net": {"reaction": "Rh(acac)(cod)(g) + 11 NH3(g) → Rh(s) + 11 HCN(g) + 2 CO(g) + 41/2 H2(g)", "electronic energy, and free energy at 200, 300 and 400 °C with each gas at 1 bar, in eV": {"rev-vdW-DF2": [27.28, 8.31, 5.37, 2.38], "r²SCAN+rVV10": [30.43, 11.46, 8.52, 5.53], "optB88-vdW": [26.0, 7.03, 4.09, 1.1], "RPBE": [24.98, 6.01, 3.07, 0.09]}, "agreement": "The functionals agree on the sign at 300 °C, where they differ by up to 5.45 eV, or 104% of its mean size.", "by_other_methods": {"about": "Enthalpy at 298 K, partly from measurement. The gases and the solid's free atoms are in each method, in Gaussians, with rev-vdW-DF2's vibrations. The atoms condense by their elements' measured enthalpies of sublimation (CRC Handbook, 2000), and a compound forms from its elements in rev-vdW-DF2. It has no spin–orbit coupling, whose lowering of a heavy atom would put deposition further downhill. No rate or simulation uses it. Against the tabulated enthalpies of 12 reductions of gaseous halides and oxides by H₂, the mean absolute error was 0.46 eV (20% of the mean size) in ωB97M-V, 0.55 (23%) in ωB97M(2) and 0.35 (15%) in CCSD(T). So ωB97M-V missed our pass mark (0.5 eV and 15%). On the 26 reactions by which the slabs' methods were checked, the mean absolute error was 0.72 eV (21% of the mean size) in ωB97M-V, 0.85 (25%) in ωB97M(2) and 0.32 (9.4%) in CCSD(T). On the 3 that burn ligands, the mean absolute error was 1.68 eV (2.7% of the mean size) in ωB97M-V, 1.68 (2.7%) in ωB97M(2) and 0.32 (2.1%) in CCSD(T) (on the 1 that gave a value). No scored case had Rh or Ir.", "enthalpy_at_25_°C_eV": {"CCSD(T)": 20.74, "ωB97M-V": 22.14, "ωB97M(2)": 21.62}}}, "doses": [{"dose": "Rh(acac)(cod)", "sum": "Rh(acac)(cod)(g) → Rh(s) + 2 CCHCC* + 2 CO(g) + 17/2 H2(g) + 3 C*", "steps": [{"step": "Rh(acac)(cod)(g) → Rh(acac)(cod)*", "rev-vdW-DF2": [-3.51, 0.0, 3.7, 3.6, 3.6], "r²SCAN+rVV10": [-4.26, 0.0, 3.7, 3.6, 3.6], "optB88-vdW": [-3.45, 0.0, 3.7, 3.6, 3.6], "RPBE": [-0.16, 0.0, -0.2, -0.6, -0.8]}, {"step": "Rh(acac)(cod)* → Rh(cyclo[CCH2CH2CHCHCH2CH2CH])(acac)* + H*", "rev-vdW-DF2": [-0.44, 0.27, 11.4, 11.8, 12.0], "r²SCAN+rVV10": [-0.45, 0.3, 11.1, 11.5, 11.8], "optB88-vdW": [-0.32, 0.26, 11.4, 11.8, 12.1], "RPBE": [-0.3, 0.28, 11.3, 11.7, 12.0], "bonds_at_the_saddle": "C–H 1.59 Å", "log10_prefactor": 14.1}, {"step": "Rh(cyclo[CCH2CH2CHCHCH2CH2CH])(acac)* → Rh(acac)* + cyclo[CCH2CH2CHCHCH2CH2CH]*", "rev-vdW-DF2": [-0.37, 0.07, 11.8, 11.9, 12.0], "r²SCAN+rVV10": [-0.42, 0.08, 11.7, 11.9, 12.0], "optB88-vdW": [-0.36, 0.06, 11.9, 12.1, 12.1], "RPBE": [-0.62, 0.04, 12.2, 12.3, 12.3], "bonds_at_the_saddle": "Rh–C 2.47 Å", "log10_prefactor": 12.6}, {"step": "cyclo[CCH2CH2CHCHCH2CH2CH]* → cyclo[CCH2CH2CHCHCHCH2CH]* + H*", "rev-vdW-DF2": [-0.31, 0.43, 9.3, 10.0, 10.4], "r²SCAN+rVV10": [-0.32, 0.47, 9.0, 9.7, 10.2], "optB88-vdW": [-0.29, 0.49, 8.8, 9.5, 10.0], "RPBE": [-0.15, 0.58, 7.8, 8.7, 9.3], "bonds_at_the_saddle": "C–H 1.46 Å", "log10_prefactor": 13.8}, {"step": "cyclo[CCH2CH2CHCHCHCH2CH]* → cyclo[CCCH2CH2CHCHCHCH2]* + H*", "rev-vdW-DF2": [-0.58, 0.37, 10.1, 10.6, 11.0], "r²SCAN+rVV10": [-0.76, 0.28, 11.1, 11.4, 11.7], "optB88-vdW": [-0.51, 0.46, 9.1, 9.8, 10.3], "RPBE": [-0.33, 0.65, 7.1, 8.2, 8.9], "bonds_at_the_saddle": "C–H 1.50 Å", "log10_prefactor": 13.9}, {"step": "cyclo[CCCH2CH2CHCHCHCH2]* → cyclo[CCCH2CH2CCHCHCH2]* + H*", "rev-vdW-DF2": [0.28, 0.83, 6.3, 7.5, 8.3], "r²SCAN+rVV10": [0.26, 0.84, 6.2, 7.5, 8.3], "optB88-vdW": [0.42, 0.99, 4.6, 6.1, 7.2], "RPBE": [0.66, 1.23, 2.1, 4.0, 5.4], "bonds_at_the_saddle": "C–H 1.62 Å", "log10_prefactor": 14.8}, {"step": "cyclo[CCCH2CH2CCHCHCH2]* → cyclo[CCCH2CHCCHCHCH2]* + H*", "rev-vdW-DF2": [-0.13, 0.61, 7.7, 8.7, 9.3], "r²SCAN+rVV10": [-0.19, 0.63, 7.5, 8.5, 9.2], "optB88-vdW": [-0.06, 0.69, 6.9, 8.0, 8.8], "RPBE": [-0.01, 0.71, 6.7, 7.8, 8.6], "bonds_at_the_saddle": "C–H 1.59 Å", "log10_prefactor": 14.1}, {"step": "Rh(acac)* → Rh(CH3C(O)CHC(CH2)O)* + H*", "rev-vdW-DF2": [-0.56, 0.42, 9.5, 10.0, 10.4], "r²SCAN+rVV10": [-0.66, 0.42, 9.6, 10.1, 10.5], "optB88-vdW": [-0.5, 0.51, 8.6, 9.3, 9.8], "RPBE": [-0.29, 0.55, 8.2, 9.0, 9.5], "bonds_at_the_saddle": "C–H 1.44 Å", "log10_prefactor": 13.8}, {"step": "Rh(CH3C(O)CHC(CH2)O)* → Rh* + CH3C(O)CHC(CH2)O*", "rev-vdW-DF2": [0.36, 1.07, 2.0, 4.0, 5.3], "r²SCAN+rVV10": [0.38, 1.02, 2.5, 4.3, 5.7], "optB88-vdW": [0.37, 1.06, 2.1, 4.0, 5.4], "RPBE": [0.27, 1.01, 2.6, 4.5, 5.8], "bonds_at_the_saddle": "Rh–O 3.00 Å", "log10_prefactor": 13.3}, {"step": "cyclo[CCCH2CHCCHCHCH2]* → cyclo[CCCH2CHCCCHCH2]* + H*", "rev-vdW-DF2": [-0.33, 0.27, 10.9, 11.3, 11.6], "r²SCAN+rVV10": [-0.38, 0.26, 11.0, 11.4, 11.6], "optB88-vdW": [-0.3, 0.31, 10.5, 11.0, 11.3], "RPBE": [-0.32, 0.29, 10.7, 11.1, 11.4], "bonds_at_the_saddle": "C–H 1.58 Å", "log10_prefactor": 13.7}, {"step": "cyclo[CCCH2CHCCCHCH2]* → CCHCH2CCCH2CHC*", "rev-vdW-DF2": [-0.37, 0.92, 4.0, 5.6, 6.8], "r²SCAN+rVV10": [-0.47, 0.91, 4.1, 5.7, 6.9], "optB88-vdW": [-0.29, 0.95, 3.6, 5.4, 6.6], "RPBE": [-0.28, 0.92, 3.9, 5.6, 6.8], "bonds_at_the_saddle": "C–C 1.94 Å", "log10_prefactor": 13.7}, {"step": "CH3C(O)CHC(CH2)O* → CH2C(O)CHC(CH2)O* + H*", "rev-vdW-DF2": [-0.23, 0.53, 8.3, 9.0, 9.6], "r²SCAN+rVV10": [-0.37, 0.48, 8.8, 9.4, 9.9], "optB88-vdW": [-0.19, 0.59, 7.7, 8.5, 9.2], "RPBE": [0.18, 0.84, 5.0, 6.4, 7.3], "bonds_at_the_saddle": "C–H 1.42 Å", "log10_prefactor": 13.7}, {"step": "CH2C(O)CHC(CH2)O* → CH2C(O)CHC(CH)O* + H*", "rev-vdW-DF2": [-0.08, 0.58, 8.1, 9.0, 9.6], "r²SCAN+rVV10": [-0.18, 0.55, 8.4, 9.3, 9.8], "optB88-vdW": [0.03, 0.69, 6.9, 8.0, 8.8], "RPBE": [0.11, 0.78, 6.0, 7.3, 8.1], "bonds_at_the_saddle": "C–H 1.61 Å", "log10_prefactor": 14.1}, {"step": "CCHCH2CCCH2CHC* → CCHCH2CCCHCHC* + H*", "rev-vdW-DF2": [-0.51, 0.56, 8.4, 9.3, 9.9], "r²SCAN+rVV10": [-0.62, 0.53, 8.8, 9.6, 10.1], "optB88-vdW": [-0.47, 0.63, 7.6, 8.6, 9.3], "RPBE": [-0.52, 0.56, 8.4, 9.3, 9.9], "bonds_at_the_saddle": "C–H 1.52 Å", "log10_prefactor": 14.2}, {"step": "CH2C(O)CHC(CH)O* → CH2C(O)CHC(C)O* + H*", "rev-vdW-DF2": [-0.25, 0.59, 8.3, 9.2, 9.8], "r²SCAN+rVV10": [-0.29, 0.62, 8.0, 9.0, 9.6], "optB88-vdW": [-0.18, 0.69, 7.2, 8.3, 9.1], "RPBE": [-0.32, 0.57, 8.6, 9.4, 10.0], "bonds_at_the_saddle": "C–H 1.46 Å", "log10_prefactor": 14.4}, {"step": "CCHCH2CCCHCHC* → CCH2CHC* + CCHCHC*", "rev-vdW-DF2": [-0.07, 1.6, -3.7, -0.7, 1.4], "r²SCAN+rVV10": [-0.24, 1.55, -3.2, -0.3, 1.7], "optB88-vdW": [0.0, 1.69, -4.6, -1.5, 0.7], "RPBE": [-0.09, 1.65, -4.2, -1.1, 1.0], "bonds_at_the_saddle": "C–C 1.97 Å", "log10_prefactor": 13.4}, {"step": "CH2C(O)CHC(C)O* → CHC(O)CHC(C)O* + H*", "rev-vdW-DF2": [0.17, 0.86, 5.3, 6.6, 7.6], "r²SCAN+rVV10": [0.09, 0.85, 5.4, 6.7, 7.7], "optB88-vdW": [0.29, 0.99, 4.0, 5.6, 6.7], "RPBE": [0.39, 1.09, 2.9, 4.7, 6.0], "bonds_at_the_saddle": "C–H 1.61 Å", "log10_prefactor": 14.2}, {"step": "CHC(O)CHC(C)O* → CC(O)CHC(C)O* + H*", "rev-vdW-DF2": [-0.59, 0.54, 9.0, 9.8, 10.4], "r²SCAN+rVV10": [-0.66, 0.52, 9.1, 9.9, 10.4], "optB88-vdW": [-0.49, 0.62, 8.1, 9.0, 9.7], "RPBE": [-0.63, 0.51, 9.3, 10.0, 10.6], "bonds_at_the_saddle": "C–H 1.53 Å", "log10_prefactor": 14.5}, {"step": "CC(O)CHC(C)O* → CHC(C)O* + CCO*", "rev-vdW-DF2": [0.15, 1.38, 0.2, 2.7, 4.5], "r²SCAN+rVV10": [0.2, 1.6, -2.2, 0.8, 2.8], "optB88-vdW": [0.11, 1.29, 1.1, 3.5, 5.1], "RPBE": [-0.28, 1.0, 4.3, 6.1, 7.3], "bonds_at_the_saddle": "C–C 1.95 Å", "log10_prefactor": 14.8}, {"step": "CCH2CHC* → CCHCHC* + H*", "rev-vdW-DF2": [-0.33, 0.63, 8.0, 8.9, 9.6], "r²SCAN+rVV10": [-0.41, 0.62, 8.1, 9.0, 9.6], "optB88-vdW": [-0.25, 0.74, 6.9, 8.0, 8.7], "RPBE": [-0.19, 0.75, 6.7, 7.8, 8.6], "bonds_at_the_saddle": "C–H 1.41 Å", "log10_prefactor": 14.4}, {"step": "CHC(C)O* → CCO* + CH*", "rev-vdW-DF2": [-0.44, 0.91, 4.3, 5.9, 7.1], "r²SCAN+rVV10": [-0.55, 0.96, 3.8, 5.5, 6.7], "optB88-vdW": [-0.31, 1.03, 3.0, 4.9, 6.2], "RPBE": [-0.28, 1.11, 2.2, 4.2, 5.6], "bonds_at_the_saddle": "C–C 1.88 Å", "log10_prefactor": 13.9}, {"step": "CCHCHC* → CCHCC* + H*", "times": "2", "rev-vdW-DF2": [0.57, 1.16, 3.1, 5.0, 6.3], "r²SCAN+rVV10": [0.58, 1.22, 2.5, 4.5, 5.9], "optB88-vdW": [0.7, 1.3, 1.6, 3.7, 5.2], "RPBE": [0.71, 1.31, 1.5, 3.6, 5.2], "bonds_at_the_saddle": "C–H 1.64 Å", "log10_prefactor": 15.2}, {"step": "CCO* → CO* + C*", "times": "2", "rev-vdW-DF2": [-0.96, 0.45, 8.7, 9.5, 10.1], "r²SCAN+rVV10": [-1.08, 0.47, 8.5, 9.4, 10.0], "optB88-vdW": [-0.93, 0.45, 8.7, 9.5, 10.1], "RPBE": [-1.0, 0.44, 8.8, 9.6, 10.2], "bonds_at_the_saddle": "C–C 1.90 Å", "log10_prefactor": 13.5}, {"step": "CO* → CO(g)", "times": "2", "rev-vdW-DF2": [2.17, 2.17, -6.7, -2.8, -0.1], "r²SCAN+rVV10": [2.37, 2.37, -8.8, -4.5, -1.6], "optB88-vdW": [2.11, 2.11, -6.1, -2.3, 0.3], "RPBE": [1.76, 1.76, -2.3, 0.9, 3.0], "log10_prefactor": 16.3}, {"step": "CH* → C* + H*", "rev-vdW-DF2": [-0.16, 0.72, 6.8, 7.9, 8.7], "r²SCAN+rVV10": [-0.24, 0.72, 6.8, 7.9, 8.7], "optB88-vdW": [-0.09, 0.81, 5.8, 7.1, 8.0], "RPBE": [-0.11, 0.77, 6.2, 7.5, 8.3], "bonds_at_the_saddle": "C–H 1.37 Å", "log10_prefactor": 14.2}, {"step": "2 H* → H2*, with no saddle by assumption", "times": "17/2", "note": "Many starts of H2* fell apart as they relaxed on the learned potential PET-MAD, so the simulation lets it split and rejoin with no saddle, beside any path that has one. DFT didn't test that.", "reaction_energy_eV": {"rev-vdW-DF2": 0.54, "r²SCAN+rVV10": 0.6, "optB88-vdW": 0.52, "RPBE": 0.48}}, {"step": "H2* → H2(g)", "times": "17/2", "rev-vdW-DF2": [0.59, 0.59, 8.3, 9.3, 10.0], "r²SCAN+rVV10": [0.75, 0.75, 6.5, 7.8, 8.7], "optB88-vdW": [0.52, 0.52, 9.0, 9.8, 10.4], "RPBE": [0.38, 0.38, 10.5, 11.1, 11.5], "log10_prefactor": 14.4}, {"step": "Rh* → Rh(s)", "reaction_energy_eV": {"rev-vdW-DF2": -0.4, "r²SCAN+rVV10": -0.39, "optB88-vdW": -0.38, "RPBE": -0.34}}]}, {"dose": "NH3", "sum": "2 CCHCC* + 11 NH3(g) + 3 C* → 11 HCN(g) + 12 H2(g)", "steps": [{"step": "CCHCC* → CCHC* + C*", "times": "2", "rev-vdW-DF2": [-0.58, 0.91, 3.8, 5.4, 6.6], "r²SCAN+rVV10": [-0.74, 0.92, 3.6, 5.3, 6.5], "optB88-vdW": [-0.57, 0.94, 3.4, 5.2, 6.4], "RPBE": [-0.64, 0.88, 4.0, 5.7, 6.8], "bonds_at_the_saddle": "C–C 1.96 Å", "log10_prefactor": 13.4}, {"step": "CCHC* → CHC* + C*", "times": "2", "rev-vdW-DF2": [-0.89, 1.06, 2.3, 4.2, 5.6], "r²SCAN+rVV10": [-1.07, 1.0, 3.0, 4.8, 6.0], "optB88-vdW": [-0.8, 1.21, 0.8, 2.9, 4.5], "RPBE": [-0.83, 1.16, 1.3, 3.4, 4.9], "bonds_at_the_saddle": "C–C 1.80 Å", "log10_prefactor": 13.6}, {"step": "NH3(g) → NH3*", "times": "11", "rev-vdW-DF2": [-1.21, 0.0, 5.3, 5.2, 5.2], "r²SCAN+rVV10": [-1.32, 0.0, 5.3, 5.2, 5.2], "optB88-vdW": [-1.2, 0.0, 5.3, 5.2, 5.2], "RPBE": [-0.71, 0.0, 5.3, 5.2, 5.2]}, {"step": "CHC* → CH* + C*", "times": "2", "rev-vdW-DF2": [-0.02, 1.45, -1.7, 0.9, 2.8], "r²SCAN+rVV10": [-0.16, 1.52, -2.4, 0.3, 2.3], "optB88-vdW": [0.11, 1.52, -2.4, 0.3, 2.3], "RPBE": [0.09, 1.49, -2.1, 0.6, 2.5], "bonds_at_the_saddle": "C–C 1.91 Å", "log10_prefactor": 13.7}, {"step": "NH3* → NH2* + H*", "times": "11", "rev-vdW-DF2": [-0.35, 0.86, 4.2, 5.6, 6.5], "r²SCAN+rVV10": [-0.43, 0.86, 4.3, 5.6, 6.5], "optB88-vdW": [-0.32, 0.91, 3.7, 5.1, 6.1], "RPBE": [-0.24, 0.97, 3.1, 4.6, 5.7], "bonds_at_the_saddle": "N–H 1.43 Å", "log10_prefactor": 13.1}, {"step": "NH2* → NH* + H*", "times": "11", "rev-vdW-DF2": [0.19, 1.26, 2.0, 4.0, 5.4], "r²SCAN+rVV10": [0.14, 1.29, 1.7, 3.7, 5.2], "optB88-vdW": [0.25, 1.35, 1.1, 3.2, 4.7], "RPBE": [0.34, 1.44, 0.1, 2.4, 4.0], "bonds_at_the_saddle": "N–H 1.55 Å", "log10_prefactor": 15.1}, {"step": "CH* → C* + H*", "times": "2", "values": "as above"}, {"step": "NH* → H* + N*", "times": "11", "rev-vdW-DF2": [-0.13, 1.06, 3.4, 5.1, 6.4], "r²SCAN+rVV10": [-0.22, 1.08, 3.2, 5.0, 6.2], "optB88-vdW": [-0.1, 1.11, 2.9, 4.7, 6.0], "RPBE": [-0.1, 1.09, 3.1, 4.9, 6.2], "bonds_at_the_saddle": "N–H 1.46 Å", "log10_prefactor": 14.5}, {"step": "C* + N* → CN*", "times": "11", "rev-vdW-DF2": [0.06, 1.67, -4.6, -1.5, 0.7], "r²SCAN+rVV10": [0.15, 1.82, -6.3, -2.9, -0.5], "optB88-vdW": [-0.04, 1.57, -3.6, -0.7, 1.4], "RPBE": [0.02, 1.58, -3.7, -0.8, 1.3], "bonds_at_the_saddle": "C–N 2.11 Å", "log10_prefactor": 13.1}, {"step": "CN* + H* → HCN*", "times": "11", "rev-vdW-DF2": [0.35, 0.72, 5.3, 6.7, 7.6], "r²SCAN+rVV10": [0.43, 0.78, 4.8, 6.2, 7.3], "optB88-vdW": [0.33, 0.75, 5.1, 6.5, 7.5], "RPBE": [0.38, 0.72, 5.3, 6.7, 7.6], "bonds_at_the_saddle": "C–H 1.49 Å", "log10_prefactor": 13.1}, {"step": "HCN* → HCN(g)", "times": "11", "rev-vdW-DF2": [2.24, 2.24, -6.2, -2.2, 0.7], "r²SCAN+rVV10": [2.55, 2.55, -9.5, -4.9, -1.6], "optB88-vdW": [2.06, 2.06, -4.3, -0.6, 2.0], "RPBE": [1.31, 1.31, 3.6, 6.0, 7.6], "log10_prefactor": 17.5}, {"step": "2 H* → H2*", "times": "12", "rev-vdW-DF2": [0.54, 0.55, 7.6, 8.7, 9.6], "r²SCAN+rVV10": [0.6, 0.6, 6.9, 8.2, 9.1], "optB88-vdW": [0.52, 0.55, 7.7, 8.9, 9.6], "RPBE": [0.48, 0.5, 8.2, 9.3, 10.0], "bonds_at_the_saddle": "H–H 1.06 Å", "log10_prefactor": 13.5}, {"step": "H2* → H2(g)", "times": "12", "values": "as above"}]}]}, "competing_reactions": {"fastest_steps_of_each_reactant_and_ligand": {"Rh(acac)(cod)*": [{"step": "Rh(acac)(cod)* → Rh(cyclo[CCH2CH2CHCHCH2CH2CH])(acac)* + H*", "values": "as above"}, {"step": "Rh(acac)(cod)* → Rh(cyclo[CH2CH2CHCHCH2CHCHCH])(acac)* + H*", "rev-vdW-DF2": [-0.77, 0.4, 10.0, 10.5, 10.9], "r²SCAN+rVV10": [-0.81, 0.38, 10.2, 10.7, 11.1], "optB88-vdW": [-0.8, 0.51, 8.9, 9.6, 10.2], "RPBE": [-0.84, 0.5, 8.9, 9.7, 10.2], "bonds_at_the_saddle": "C–H 1.46 Å", "log10_prefactor": 14.1}, {"step": "Rh(acac)(cod)* → Rh(cod)* + acac*", "rev-vdW-DF2": [-0.76, 0.23, 9.9, 10.3, 10.6], "r²SCAN+rVV10": [-0.7, 0.29, 9.2, 9.7, 10.1], "optB88-vdW": [-0.8, 0.22, 10.0, 10.4, 10.7], "RPBE": [-1.26, 0.25, 9.7, 10.1, 10.5], "bonds_at_the_saddle": "Rh–O 3.16 Å", "log10_prefactor": 12.3}, {"step": "Rh(acac)(cod)* → Rh(acac)(cod)(g)", "rev-vdW-DF2": [3.51, 3.51, -18.9, -12.2, -7.6], "r²SCAN+rVV10": [4.26, 4.26, -26.8, -18.8, -13.2], "optB88-vdW": [3.45, 3.45, -18.3, -11.7, -7.2], "RPBE": [0.16, 0.16, 13.0, 13.1, 13.1], "log10_prefactor": 18.6}], "NH3*": [{"step": "NH3* + NH* → 2 NH2*", "rev-vdW-DF2": [-0.54, 0.74, 5.1, 6.3, 7.0], "r²SCAN+rVV10": [-0.57, 0.77, 4.8, 6.0, 6.8], "optB88-vdW": [-0.56, 0.71, 5.4, 6.5, 7.2], "RPBE": [-0.59, 0.77, 4.7, 5.9, 6.8], "bonds_at_the_saddle": "N–H 1.25 Å, H–N 1.36 Å", "log10_prefactor": 12.7}, {"step": "NH3* + O* → NH2* + OH*", "rev-vdW-DF2": [-0.46, 0.75, 4.7, 6.0, 6.9], "r²SCAN+rVV10": [-0.56, 0.7, 5.2, 6.4, 7.2], "optB88-vdW": [-0.45, 0.73, 4.9, 6.1, 7.0], "RPBE": [-0.38, 0.86, 3.6, 5.0, 6.1], "bonds_at_the_saddle": "N–H 2.42 Å, H–O 0.99 Å", "log10_prefactor": 12.6}, {"step": "NH3* → NH2* + H*", "values": "as above"}, {"step": "NH3* → NH3(g)", "rev-vdW-DF2": [1.21, 1.21, 2.9, 4.9, 6.3], "r²SCAN+rVV10": [1.32, 1.32, 1.7, 3.9, 5.5], "optB88-vdW": [1.2, 1.2, 3.0, 5.0, 6.4], "RPBE": [0.71, 0.71, 8.3, 9.3, 10.1], "log10_prefactor": 15.6}], "acac*": [{"step": "acac* → CH3C(O)CHC(CH2)O* + H*", "rev-vdW-DF2": [-0.22, 0.56, 7.7, 8.5, 9.0], "r²SCAN+rVV10": [-0.31, 0.52, 8.1, 8.8, 9.3], "optB88-vdW": [-0.15, 0.68, 6.4, 7.4, 8.2], "RPBE": [0.04, 0.82, 4.9, 6.2, 7.1], "bonds_at_the_saddle": "C–H 1.45 Å", "log10_prefactor": 13.4}, {"step": "acac* + NH3* → Hacac* + NH2*", "rev-vdW-DF2": [-0.1, 0.98, 2.5, 4.0, 5.1], "r²SCAN+rVV10": [-0.09, 0.99, 2.3, 3.8, 4.9], "optB88-vdW": [-0.04, 1.01, 2.1, 3.7, 4.8], "RPBE": [-0.02, 1.06, 1.5, 3.2, 4.4], "bonds_at_the_saddle": "N–H 1.46 Å, O–H 1.13 Å", "log10_prefactor": 12.6}], "cod*": [{"step": "cod* → cyclo[CH2CH2CHCHCH2CHCHCH]* + H*", "rev-vdW-DF2": [-0.4, 0.34, 10.2, 10.6, 10.9], "r²SCAN+rVV10": [-0.5, 0.29, 10.7, 11.0, 11.2], "optB88-vdW": [-0.35, 0.43, 9.2, 9.8, 10.2], "RPBE": [-0.14, 0.59, 7.5, 8.4, 9.0], "bonds_at_the_saddle": "C–H 1.37 Å", "log10_prefactor": 13.6}, {"step": "cod* → cyclo[CCH2CH2CHCHCH2CH2CH]* + H*", "rev-vdW-DF2": [-0.22, 0.4, 9.7, 10.2, 10.6], "r²SCAN+rVV10": [-0.31, 0.39, 9.8, 10.3, 10.6], "optB88-vdW": [-0.05, 0.56, 8.0, 8.8, 9.4], "RPBE": [0.02, 0.67, 6.9, 7.8, 8.5], "bonds_at_the_saddle": "C–H 1.57 Å", "log10_prefactor": 13.8}, {"step": "cod* → cod(g)", "rev-vdW-DF2": [2.73, 2.73, -10.5, -5.5, -2.0], "r²SCAN+rVV10": [3.17, 3.17, -15.2, -9.4, -5.3], "optB88-vdW": [2.69, 2.69, -10.1, -5.2, -1.7], "RPBE": [0.95, 0.95, 8.3, 10.1, 11.2], "log10_prefactor": 18.5}]}, "the_precursor_alone": {"about": "One dose and purge of the precursor on the clean face at 400 °C, in rev-vdW-DF2's simulation.", "gases_given_off_less_taken_up_per_nm2": {"H2(g)": 12, "CO(g)": 2.9, "Rh(acac)(cod)(g)": -1.4}, "left_on_each_nm2": {"CCHCC*": 2.7, "CCHC*": 1.1, "C*": 0.86, "C2*": 0.26, "CCHCHC*": 0.12}, "one_of_its_routes": "Rh(acac)(cod)(g) → Rh(s) + 2 CCHCC* + 2 CO(g) + 17/2 H2(g) + 3 C*", "steps": [{"step": "Rh(acac)(cod)(g) → Rh(acac)(cod)*", "values": "as above"}, {"step": "Rh(acac)(cod)* → Rh(cyclo[CCH2CH2CHCHCH2CH2CH])(acac)* + H*", "values": "as above"}, {"step": "Rh(cyclo[CCH2CH2CHCHCH2CH2CH])(acac)* → Rh(acac)* + cyclo[CCH2CH2CHCHCH2CH2CH]*", "values": "as above"}, {"step": "cyclo[CCH2CH2CHCHCH2CH2CH]* → cyclo[CCH2CH2CHCHCHCH2CH]* + H*", "values": "as above"}, {"step": "cyclo[CCH2CH2CHCHCHCH2CH]* → cyclo[CCCH2CH2CHCHCHCH2]* + H*", "values": "as above"}, {"step": "cyclo[CCCH2CH2CHCHCHCH2]* → cyclo[CCCH2CH2CCHCHCH2]* + H*", "values": "as above"}, {"step": "cyclo[CCCH2CH2CCHCHCH2]* → cyclo[CCCH2CHCCHCHCH2]* + H*", "values": "as above"}, {"step": "Rh(acac)* → Rh(CH3C(O)CHC(CH2)O)* + H*", "values": "as above"}, {"step": "Rh(CH3C(O)CHC(CH2)O)* → Rh* + CH3C(O)CHC(CH2)O*", "values": "as above"}, {"step": "cyclo[CCCH2CHCCHCHCH2]* → cyclo[CCCH2CHCCCHCH2]* + H*", "values": "as above"}, {"step": "cyclo[CCCH2CHCCCHCH2]* → CCHCH2CCCH2CHC*", "values": "as above"}, {"step": "CH3C(O)CHC(CH2)O* → CH2C(O)CHC(CH2)O* + H*", "values": "as above"}, {"step": "CH2C(O)CHC(CH2)O* → CH2C(O)CHC(CH)O* + H*", "values": "as above"}, {"step": "CCHCH2CCCH2CHC* → CCHCH2CCCHCHC* + H*", "values": "as above"}, {"step": "CH2C(O)CHC(CH)O* → CH2C(O)CHC(C)O* + H*", "values": "as above"}, {"step": "CCHCH2CCCHCHC* → CCH2CHC* + CCHCHC*", "values": "as above"}, {"step": "CH2C(O)CHC(C)O* → CHC(O)CHC(C)O* + H*", "values": "as above"}, {"step": "CHC(O)CHC(C)O* → CC(O)CHC(C)O* + H*", "values": "as above"}, {"step": "CC(O)CHC(C)O* → CHC(C)O* + CCO*", "values": "as above"}, {"step": "CCH2CHC* → CCHCHC* + H*", "values": "as above"}, {"step": "CHC(C)O* → CCO* + CH*", "values": "as above"}, {"step": "CCHCHC* → CCHCC* + H*", "times": "2", "values": "as above"}, {"step": "CCO* → CO* + C*", "times": "2", "values": "as above"}, {"step": "CO* → CO(g)", "times": "2", "values": "as above"}, {"step": "CH* → C* + H*", "values": "as above"}, {"step": "2 H* → H2*, with no saddle by assumption", "times": "17/2", "values": "as above"}, {"step": "H2* → H2(g)", "times": "17/2", "values": "as above"}, {"step": "Rh* → Rh(s)", "values": "as above"}]}, "by_thermodynamics": {"about": "Each reactant's most favourable overall reaction by itself or with the film, whatever its rate, among the calculated solids and this network's gases, by rev-vdW-DF2's free energy at 300 °C.", "Rh(acac)(cod)": {"reaction": "Rh(acac)(cod)(g) → Rh(s) + 29/4 C(s) + CO2(g) + 19/4 CH4(g)", "electronic energy, and free energy at 200, 300 and 400 °C with each gas at 1 bar, in eV": {"rev-vdW-DF2": [-4.42, -7.87, -8.51, -9.13], "r²SCAN+rVV10": [-4.42, -7.87, -8.51, -9.14], "optB88-vdW": [-4.48, -7.93, -8.57, -9.19], "RPBE": [-4.36, -7.81, -8.45, -9.07]}, "agreement": "The functionals agree on the sign at 300 °C, where they differ by up to 0.12 eV, or 1% of its mean size."}, "NH3": {"reaction": "NH3(g) → 3/2 H2(g) + 1/2 N2(g)", "electronic energy, and free energy at 200, 300 and 400 °C with each gas at 1 bar, in eV": {"rev-vdW-DF2": [0.84, -0.01, -0.12, -0.24], "r²SCAN+rVV10": [0.99, 0.14, 0.03, -0.09], "optB88-vdW": [0.77, -0.08, -0.19, -0.31], "RPBE": [0.8, -0.05, -0.16, -0.28]}, "agreement": "The functionals disagree on the sign at 300 °C, where they differ by up to 0.22 eV, or 176% of its mean size."}}, "decomposition_in_the_gas": {"method": "Single points in Gaussian bases in our DFT code, on PBE0-D3(BJ) structures, for the single steps that a search with the learned potential OrbMol-v2 found likeliest. Saddles have transition-state theory's rates, and bonds that break without one a ceiling, from rejoining at every collision. The rates are for 10 Pa of the vapour in 100 Pa of N2, and are forward ones alone, so less is lost where the products rejoin. Surfaces, chains and routes of several steps aren't counted, and can be far faster. Against 5 measured rates of silanes' and aluminium alkyls' eliminations at high pressure, the rates were off by a mean factor of 18.1 in ωB97M-V, 19.8 in PBE0-D3(BJ) and 86.0 in r²SCAN-D4. As free-energy barriers, in ωB97M-V, 8 differences between them of over 0.2 eV (0.68 on average) were 29% off, and 100% had the right sign. So ωB97M-V missed our pass mark (tenfold, with differences under 50% off and 85% right in sign). No transition metal's rate was checked, nor the slowing at low pressure. These rates aren't in the simulation.", "Rh(acac)(cod)": {"fastest_at_400_°C": "Rh(acac)(cod) → Rh(CH3)(cod) + CH3C(O)CHCO", "doubts": ["A cyclic diene can pass its hydrogens to the metal and on to another ligand, or lose them as H2, in several steps, which the total lacks."], "log10 of a ceiling on the calculated channels' forward rate per second at 200, 300 and 400 °C": {"ωB97M-V": [-12.1, -6.2, -2.0], "PBE0-D3(BJ)": [-12.2, -6.2, -2.1], "r²SCAN-D4": [-12.0, -6.1, -1.9], "ωB97M(2)": [-13.1, -7.0, -2.7], "CCSD(T)": [-12.6, -6.6, -2.4]}}, "NH3": {"fastest_at_400_°C": "NH3 → NH2 + H", "log10 of a ceiling on the calculated channels' forward rate per second at 200, 300 and 400 °C": {"ωB97M-V": [-38.2, -29.6, -23.6], "PBE0-D3(BJ)": [-36.8, -28.6, -22.7], "r²SCAN-D4": [-36.3, -28.1, -22.3], "ωB97M(2)": [-38.4, -29.8, -23.8], "CCSD(T)": [-37.9, -29.4, -23.5]}}}}, "simulated_growth": {"about": "Simulated every 25 °C. Growth is the metal's atoms a nm² in the last cycle, and counts from 0.15. It's unlimited, as in chemical vapour deposition, if it's over 30 or if a dose of the precursor by itself still deposits over a quarter as much after 200 to 1,900 s of it, on the shared steps, which lack any traps or routes that this cycle's add. That deposit may then still be changing, by tenfold or more. What one reactant deposits otherwise is named at about that share, and etching is a net loss of the metal. Such rates assume an endless supply of gas. Self-limited growth needn't be saturated, since the cycle may clear the residues that stop a reactant by itself. A window is where growth is self-limited, the metal's share of the deposit is within 9 at.% of the film's, the precursor doesn't go on depositing with its residues, and no foreign solid is named. One is named only if it's favoured at the end of every dose (in unlimited growth, of the precursor's), among the elements and the incomplete set of compounds, nearly all binary, that were calculated. The face also has to hold over one atom a nm² of each of its foreign elements, even if only in whole ligands, so a solid may be favoured within a window too. Of several, the one that gains most for each of its atoms is named, though another may be more stable. Where the cycles swing, and no solid passes that test in all of them, one that passes it in over half of them is named. All four functionals put every checked deposition from a halide, a carbonyl or RuO4 too far uphill, by about half of its enthalpy's mean size, so a lack of growth, or etching, may be false even where they agree.", "doubt": "In the model all sites are alike, and each fragment and top has the best place that was found, so on this face every site can act as the step's edge, and the terraces have no paths of their own. As the precursor lands, a ligand already lets go of much of its hold on the metal, so its binding includes that, and its first barriers aren't those of the whole molecule. Whether a search finds such a form is partly chance, and can make similar precursors' binding differ by over 2 eV. The precursor's carbon has no sink in the model's main runs, so any that stays shuts the face, and limits the growth by assumption. A lack of deposition by the precursor alone, or a window's upper end, is therefore no sign that it's stable. In the other limit, if its carbon can also become graphite with no barrier, which may be too easy, the precursor alone first goes on depositing at 275 °C in rev-vdW-DF2. Only bare C atoms and chains become graphite, so any other fragments can jam the face, and delay that by over 100 K. At 300 °C in rev-vdW-DF2; 325 to 350 °C in r²SCAN+rVV10; 300 to 325 °C in optB88-vdW the cycles don't settle, but swing, and their mean is given. Such swings need the model's uniform layer, and may not be real. Whether rev-vdW-DF2 has a window rests on which adsorbates are assumed to crowd each other.", "rev-vdW-DF2": {"outcomes": {"50 to 300 °C": "no growth of Rh, with solid C favoured", "325 °C": "self-limited growth, with solid C favoured", "350 to 650 °C": "self-limited growth"}, "°C": [100, 150, 200, 250, 300, 350, 400], "Rh in a cycle": [0, 0, 0, 0, 0.06, 1.3, 1.2], "Rh from the precursor alone, with no sink for its carbon": [0, 0, 0, 0, 0, 0, 0], "Rh from the precursor alone, if its residues can form solids, and its carbon graphite, with no barrier": [0, 0, 0, 0, 3.1, 3.8, 12], "where_the_layer_swings_from_cycle_to_cycle_so_that_the_last_ones'_mean_is_given": "300 °C", "C left in broken ligands by its first dose": [18, 17, 17, 17, 16, 16, 16], "at_300_°C_where_the_cycles_give_no_growth": {"left_on_each_nm2": {"CCHC*": 2.1, "CCHCHC*": 1.6, "N*": 1.1, "CCHCC*": 0.89}}}, "r²SCAN+rVV10": {"outcomes": {"50 to 350 °C": "no growth of Rh, with solid C favoured", "375 °C": "self-limited growth, with solid C favoured", "400 to 650 °C": "self-limited growth"}, "°C": [100, 150, 200, 250, 300, 350, 400], "Rh in a cycle": [0, 0, 0, 0, 0, 0.12, 1.1], "Rh from the precursor alone, with no sink for its carbon": [0, 0, 0, 0, 0, 0, 0], "Rh from the precursor alone, if its residues can form solids, and its carbon graphite, with no barrier": [0, 0.012, 0, 0, 0, 2.5, 5.1], "where_the_layer_swings_from_cycle_to_cycle_so_that_the_last_ones'_mean_is_given": "325 to 350 °C", "C left in broken ligands by its first dose": [18, 18, 16, 16, 16, 16, 16], "at_350_°C_where_the_cycles_give_no_growth": {"left_on_each_nm2": {"CCHC*": 2.3, "CCHCHC*": 1.4, "N*": 1.0, "C*": 0.83}}}, "optB88-vdW": {"outcomes": {"50 to 300 °C": "no growth of Rh, with solid C favoured", "325 to 350 °C": "self-limited growth, with solid C favoured", "375 to 650 °C": "self-limited growth"}, "°C": [100, 150, 200, 250, 300, 350, 400], "Rh in a cycle": [0, 0, 0, 0, 0.063, 1.4, 1.3], "Rh from the precursor alone, with no sink for its carbon": [0, 0, 0, 0, 0, 0, 0], "Rh from the precursor alone, if its residues can form solids, and its carbon graphite, with no barrier": [0, 0, 0, 0.66, 2.9, 4.4, 6.0], "where_the_layer_swings_from_cycle_to_cycle_so_that_the_last_ones'_mean_is_given": "300 to 325 °C", "C left in broken ligands by its first dose": [18, 18, 18, 17, 17, 17, 16], "at_300_°C_where_the_cycles_give_no_growth": {"left_on_each_nm2": {"CCHC*": 3.8, "N*": 1.0, "CCHCHC*": 0.77, "C*": 0.16}}}, "RPBE": {"outcomes": {"50 to 225 °C": "no growth of Rh, with solid C favoured", "250 to 650 °C": "no growth of Rh"}, "°C": [100, 150, 200, 250, 300, 350, 400], "Rh in a cycle": [0, 0, 0, 0.0099, 0.015, 0.027, 0.085], "Rh from the precursor alone, with no sink for its carbon": [0, 0, 0, 0, 0, 0, 0], "Rh from the precursor alone, if its residues can form solids, and its carbon graphite, with no barrier": [0, 0.0066, 0.0087, 0.011, 0.015, 0.019, 0.024], "C left in broken ligands by its first dose": [3.1, 1.9, 1.6, 1.1, 1.1, 1.1, 1.1], "at_400_°C_where_the_cycles_give_no_growth": {"left_on_each_nm2": {"C*": 0.24, "N*": 0.23, "Rh*": 0.079}, "most_limiting_step": "Rh(acac)(cod)* → Rh(cyclo[CCH2CH2CHCHCH2CH2CH])(acac)* + H*, in the dose and purge of Rh(acac)(cod). Its barrier on the bare face is 0.28 eV. Made ten times faster both ways, it raises the growth a few cycles later from 0.085 to 0.19, the most of 45 tried that pile up no residue. Over the last 20 of 200 more cycles the mean growth is 0.19 with that haste, and 0.085 without."}}, "rev-vdW-DF2, if every adsorbate crowds every other": {"50 to 450 °C": "no growth of Rh, with solid C favoured", "475 °C": "self-limited growth, with solid C favoured", "500 to 650 °C": "self-limited growth"}}, "one_simulated_cycle": {"about": "Cycle 3 of rev-vdW-DF2's simulation at 375 °C, on each nm². Only the largest amounts are given.", "doses": [{"dose": "Rh(acac)(cod)", "gases_given_off_less_taken_up": {"H2(g)": 9.5, "CO(g)": 2.5, "Rh(acac)(cod)(g)": -1.2, "HCN(g)": 0.33, "N2(g)": 0.19}, "left_after_its_purge": {"CCHCC*": 2.5, "CCHC*": 1.3, "C*": 0.78, "CCHCHC*": 0.25, "N*": 0.18, "C2*": 0.17}}, {"dose": "NH3", "gases_given_off_less_taken_up": {"H2(g)": 250000, "NH3(g)": -160000, "N2(g)": 82000, "HCN(g)": 13}, "left_after_its_purge": {"C*": 2.4, "N*": 0.56, "CN*": 0.33, "C2*": 0.052}}]}, "simulated_window_up_to_400_°C": {"rev-vdW-DF2": "350 to 400 °C", "r²SCAN+rVV10": "400 °C", "optB88-vdW": "375 to 400 °C", "RPBE": "none", "agreement": "The functionals disagree on whether there is one.", "rev-vdW-DF2, if every adsorbate crowds every other": "none", "what the precursor's own deposition leaves of each window if its carbon can also become graphite with no barrier": {"rev-vdW-DF2": "none", "r²SCAN+rVV10": "none", "optB88-vdW": "none"}, "caveat": "Within rev-vdW-DF2's window, a long dose of the precursor by itself favours solid C. It might go on decomposing on that solid, which the model can't show, so a real window may end far lower.", "solids_within_a_cycle": "At 375 °C rev-vdW-DF2 favours solid C after Rh(acac)(cod), by 0.79 eV an atom. The model keeps such atoms on top, for another dose to remove, so a real film may be less pure, or that solid.", "self-limited growth, without the window's other conditions": {"rev-vdW-DF2": "325 to 400 °C", "r²SCAN+rVV10": "375 to 400 °C", "optB88-vdW": "325 to 400 °C", "RPBE": "none"}}}